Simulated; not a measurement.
{"formula": "Ge3As2Se6", "space_group": "R-3m", "property": "Seebeck coefficient against doping and temperature", "of": {"carriers": "holes"}, "method": {"name": "Boltzmann equation at a constant relaxation time, on HSE06's bands with spin–orbit coupling, as our own script fitted them to its levels and r²SCAN's", "program": "The DFT code and BoltzTraP2 26.3.1", "known_error": "In our tests on 16 doped crystals with gaps under 1 eV in r²SCAN, it missed 66 measured coefficients by 20 μV/K in the median, and nine in ten by under 70. Our checks add no k-points between the lines that a note describes, so a value can occasionally be off by several times what they show, above all where many bands cross near an edge, as in a supercell."}, "notes": ["The undoped values hang on the gap, and the coefficient above all on the assumption that electrons and holes have the same relaxation time. At 300 K they hold only for a perfect crystal, since a real one's defects can outnumber so few carriers.", "Each mass is that of one parabolic band with as many holes and the same conductivity or Seebeck coefficient. Those are of the holes alone, and count the undoped crystal's own among them.", "While one sign of carrier conducts, the coefficient depends on how the relaxation time changes with energy, and not on its length. The second set of values has scattering in proportion to the density of states, which in doped crystals missed measurements by more, nearly always falling short, and sometimes had the wrong sign.", "Doping only moves the Fermi level in the static crystal's bands, which is crude at 10²¹ per cm³. Phonon drag and polarons are left out, and whether the crystal can be so doped or so heated isn't calculated."], "caution": "Some of these results are doubtful; see the notes after them.", "values": {"net_doping_per_cm3": [1e+18, 1e+19, 1e+20, 1e+21], "seebeck_coefficient_microvolt_per_K": {"300 K": [476, 276, 71, 53], "600 K": [346, 340, 162, 90], "900 K": [69, 274, 238, 115]}, "seebeck_coefficient_with_scattering_by_density_of_states_microvolt_per_K": {"300 K": [505, 307, 89, 0], "600 K": [415, 325, 110, -11], "900 K": [151, 262, 146, -2]}, "seebeck_coefficient_by_axis_microvolt_per_K": {"a": {"300 K": [477, 277, 70, 54], "600 K": [338, 331, 146, 92], "900 K": [49, 254, 220, 116]}, "c": {"300 K": [450, 251, 117, 52], "600 K": [505, 502, 343, 86], "900 K": [254, 436, 346, 110]}}, "conductivity_over_relaxation_time_1e18_per_ohm_m_s": {"300 K": [0.083, 0.82, 7.1, 61], "600 K": [0.11, 0.73, 6.7, 55], "900 K": [0.64, 0.91, 6.1, 48]}, "conductivity_over_relaxation_time_by_axis_1e18_per_ohm_m_s": {"a": {"300 K": [0.12, 1.2, 10, 63], "600 K": [0.15, 1.0, 9.2, 59], "900 K": [0.86, 1.2, 7.9, 54]}, "c": {"300 K": [0.0087, 0.083, 0.5, 59], "600 K": [0.017, 0.12, 1.7, 47], "900 K": [0.18, 0.3, 2.6, 37]}}, "undoped_seebeck_coefficient_microvolt_per_K": {"300 K": 17, "600 K": 42, "900 K": 32}, "undoped_seebeck_coefficient_with_scattering_by_density_of_states_microvolt_per_K": {"300 K": 352, "600 K": 227, "900 K": 125}, "undoped_seebeck_coefficient_by_axis_microvolt_per_K": {"a": {"300 K": 22, "600 K": 35, "900 K": 14}, "c": {"300 K": -103, "600 K": 173, "900 K": 214}}, "undoped_conductivity_over_relaxation_time_1e18_per_ohm_m_s": {"300 K": 0.00024, "600 K": 0.076, "900 K": 0.63}, "undoped_conductivity_over_relaxation_time_by_axis_1e18_per_ohm_m_s": {"a": {"300 K": 0.00035, "600 K": 0.11, "900 K": 0.86}, "c": {"300 K": 2.9e-05, "600 K": 0.011, "900 K": 0.17}}, "undoped_carriers_of_each_sign_per_cm3": {"300 K": 1500000000000000.0, "600 K": 5.7e+17, "900 K": 5.3e+18}, "fermi_level_below_the_valence_band_top_eV": {"300 K": [-0.1, -0.03, 0.06, 0.32], "600 K": [-0.21, -0.1, 0.05, 0.3], "900 K": [-0.25, -0.19, 0.0, 0.27]}, "conductivity_mass_in_electron_masses": {"300 K": [0.34, 0.34, 0.4, 0.46], "600 K": [0.39, 0.39, 0.42, 0.51], "900 K": [0.44, 0.44, 0.46, 0.59]}, "seebeck_mass_in_electron_masses": {"300 K": [0.87, 0.84, 0.52, 1.8], "600 K": [0.73, 0.72, 0.73, 1.6], "900 K": [0.89, 0.89, 0.97, 1.4]}, "highest_power_factor_over_relaxation_time_1e10_W_per_m_K2_s": {"300 K": 19, "600 K": 47, "900 K": 66}, "doping_at_that_power_factor_per_cm3": {"300 K": 6e+20, "600 K": 7e+20, "900 K": 7e+20}, "seebeck_coefficient_at_that_power_factor_microvolt_per_K": {"300 K": 69, "600 K": 105, "900 K": 133}, "with_a_coefficient_of_at_least_100_microvolt_per_K": {"highest_power_factor_over_relaxation_time_1e10_W_per_m_K2_s": {"300 K": 7.7}, "doping_at_that_power_factor_per_cm3": {"300 K": 3e+19}, "seebeck_coefficient_at_that_power_factor_microvolt_per_K": {"300 K": 185}}, "gap_of_these_bands_eV": 0.54}, "structure": {"cell": {"a": 3.868, "c": 57.085}, "sites": [["Ge", "3a", 0, 0, 0], ["Ge", "6c", 0, 0, 0.2751], ["As", "6c", 0, 0, 0.4504], ["Se", "6c", 0, 0, 0.0863], ["Se", "6c", 0, 0, 0.1919], ["Se", "6c", 0, 0, 0.3621]], "relaxed_in": "r²SCAN+rVV10", "starting_structure": "a calculated one from the Alexandria database"}, "ground_state": {"method": "r²SCAN+rVV10", "program": "dft", "energy_above_hull_meV_per_atom": 112, "magnetic_order": "none"}, "notes_on_the_results": {"notes": ["The bands are r²SCAN's, corrected by a fit to HSE06's own levels at 47 k-points. Near the edges the fit misses a point that is left out of it by about 8 meV, on average.", "The bands have a gap of 0.54 eV, against a gap of 0.36 eV in r²SCAN with spin–orbit coupling.", "The sums count the calculated bands' states within 1.2 eV of the band edges, with BoltzTraP2's limit on the Fermi function's argument (fd._FD_XMAX) set to 60. For the second set, our script finds the mean squared velocity at each energy in bins of 0.005 meV, on up to eight randomly shifted k-meshes.", "BoltzTraP2 interpolated the bands from 2,219 k-points that symmetry leaves distinct, and misses further points near the edges by about 1 meV. The crystal's lattice planes lie up to 19.0 Å apart, so each k-point near a band edge was put on a line of 16 across the zone, at right angles to those planes. As a check, the sums were repeated with lines of half as many, and with a Fourier series that is smoother from one line to the next, each time with other random shifts. That changes the given tables of Seebeck coefficients and conductivities by 3% or less, with a coefficient's size taken as at least 86 μV/K and at most 500.", "The undoped crystal's own electrons and holes change the coefficient by 10 μV/K or more up to 10¹⁸ per cm³ at 600 K and up to 10¹⁹ at 900 K, and the second set's often at heavier doping and lower temperature too. Those values hang on the gap, and on giving electrons and holes the same relaxation time.", "The values without an axis are for grains of all orientations side by side. It can conduct under 5% as well along c as it does at best, so the coefficient there is of little use, and a few carriers of the other sign can set it.", "The highest power factor is sought among the dopings of 10¹⁷ to 10²¹ per cm³ that give the coefficient the carriers' own sign, and leave the Fermi level within 0.5 eV of the gap. At 300 K its coefficient is under 100 μV/K in size, so the carriers' own conduction of heat would leave a poor thermoelectric.", "The remaining notes are on the crystal's structure and ground state.", "In r²SCAN+rVV10, a gap as narrow as this crystal's is often half the real one, or less."]}, "run_times": {"this_property": ["r²SCAN single point, 2 runs (11 atoms): 5 s (49 k-points) and 13 s (196 k-points) on 4 vCPUs (AMD EPYC).", "r²SCAN single point with band energies, 3 runs (11 atoms, 121 k-points): from 9 s (bands at 42 k-points) to 19 s (bands at 65 k-points) on 4 vCPUs (AMD EPYC), summing to 38 s.", "r²SCAN single point with band energies (11 atoms, 121 k-points, bands at 69 k-points): 5 s on 16 vCPUs (AMD EPYC).", "r²SCAN+SOC single point with band energies, 9 runs (11 atoms, 100 k-points): from 9 s (bands at 5 k-points) to 36 s (bands at 74 k-points) on 16 vCPUs (AMD EPYC), summing to 4.2 min.", "Gaussian-process model of a hybrid's correction to the bands, 4 runs: 1 to 2 s each on 4 vCPUs (AMD EPYC), summing to 6 s.", "HSE06+SOC single point with band energies, 6 runs (11 atoms, 25 k-points, light settings): from 76 s (bands at 6 k-points) to 2.2 min (bands at 9 k-points) on 32 vCPUs (AMD EPYC), summing to 10 min.", "r²SCAN+SOC single point with band energies, 22 runs (11 atoms, 100 k-points): from 31 s (bands at 85 k-points) to 2.2 min (bands at 86 k-points) on 16 vCPUs (Intel Xeon), summing to 23 min.", "BoltzTraP2, band interpolation and Boltzmann transport, 3 runs (11 atoms, 10 bands): from 42 s (1,119 irreducible k-points) to 82 s (2,219 irreducible k-points) on 4 vCPUs (AMD EPYC), summing to 3.2 min.", "Together these used 13 vCPU-hours."]}}